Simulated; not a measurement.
{"formula": "MgFeV(P2O7)2", "space_group": "P1", "property": "lattice thermal conductivity", "of": {"temperature_K": 600}, "method": {"name": "the phonons' Boltzmann equation with three-phonon, four-phonon and isotope scattering but none by spins, and wave-like tunnelling between branches, on forces from r²SCAN+U", "program": "The DFT code, phono3py 4.13 and FourPhonon 1.3, with our own scripts for the force constants", "known_error": "In our test of r²SCAN near 300 K on 7 crystals with such strongly damped phonons, it was typically a factor of 1.4 from the measured value, and mostly too low. None of those was a metal or a magnet, or held hydrogen."}, "notes": ["The crystal is taken as perfectly ordered, and any mixing of its elements on one kind of site, as in a solid solution, would usually lower the conductivity, and greatly if their masses differ widely.", "The conductivity is a mean over directions, for the perfect lattice as it is at 0 K, whether or not that survives to this temperature.", "The force constants were fitted to the forces in 296 randomly displaced supercells, with Born charges found by perturbation theory with PBEsol+U, on the crystal as relaxed in that, with a U of 3.5 eV on Fe and 2.4 eV on V.", "The forces are those of the ferrimagnetic state that was calculated, at 0 K. Heat that the spins carry is left out, and so is their scattering of phonons. That scattering would lower the lattice's part, above all where the spins are disordered. In our test at 300 K, MnF₂, MnO and MnTe, and NiO and Fe₂O₃ with a U, came out at 0.7 to 1.4 times their measured conductivities, but Cr₂O₃ at 3.4 times.", "The strongest bonds set the cubic forces' share, which says little of a loosely held atom.", "The carriers' medians are weighted by the heat that each mode carries, and that of the free path needn't be the product of the other two. These medians follow whichever modes still carry the heat, so more scattering can raise them.", "Branches are counted from the lowest at each wavevector.", "The phonons' mesh has 315 wavevectors, and a listed mode's share of the heat is that of all its equivalent wavevectors together. The modes nearest Γ also stand for the longer waves that the mesh misses, so their shares, and those of the lowest frequencies, depend on the mesh. The four-phonon rates are sampled at random, so the lifetime and share of a mode that is scattered mostly that way can be far off.", "Tunnelling between branches is in the conductivity, and is left out of the shares of the heat and of the medians.", "An element's sites are numbered in the order in which the structure lists them.", "The heat capacity and the diffusivity too are the vibrations' alone.", "Wavevectors q are in the reciprocal axes of the conventional cell.", "The remaining notes are on the crystal's structure and ground state.", "In our tests on oxides, the gap in r²SCAN with a U missed measured ones by 0.5 eV on average, and was about as often too wide as too narrow.", "r²SCAN+U can choose the wrong magnetic order, or give one to a crystal that really has none."], "caution": "Some of these results are doubtful; see the notes after them.", "values": {"conductivity_W_per_m_K": 1.8, "conductivity_by_axis_W_per_m_K": {"a": 2.1, "b": 1.8, "c": 1.6}, "principal_conductivities_W_per_m_K": [1.5, 1.7, 2.2], "isotopically_pure_conductivity_W_per_m_K": 1.8, "conductivity_in_100_nm_grains_W_per_m_K": 1.6, "conductivity_by_axis_within_one_100_nm_grain_W_per_m_K": {"a": 1.9, "b": 1.6, "c": 1.4}, "frequency_below_which_heat_is_carried_in_100_nm_grains_cm-1": {"50%": 66, "90%": 276}, "percent_of_heat_by_the_lowest_three_branches_in_100_nm_grains": 71, "lattice_thermal_diffusivity_mm2_per_s": 0.63, "isochoric_heat_capacity_MJ_per_m3_K": 2.86, "heat_carriers": {"median_free_path_nm": 13, "median_speed_km_per_s": 3.5, "median_lifetime_ps": 3.0, "percent_of_heat_capacity_that_carries_half_the_heat": 0.38}, "frequency_below_which_heat_is_carried_cm-1": {"50%": 60, "90%": 232}, "percent_of_heat_by_frequency_cm-1": {"0 to 50": 39, "50 to 100": 37, "100 to 150": 9, "150 to 200": 4, "200 to 250": 2, "250 to 300": 2, "300 to 350": 1, "350 to 400": 1, "400 to 450": 1, "over 450": 5}, "percent_of_heat_by_branch": {"1": 24, "2": 31, "3": 20, "4": 2, "5": 2, "6": 2, "7 to 63": 19}, "modes_that_carry_the_most_heat": [{"branch": 3, "at": "q = (1/9, 0, 0)", "equivalent_wavevectors": 2, "frequency_cm-1": 50, "speed_km_per_s": 6.2, "lifetime_ps": 6.8, "percent_of_heat": 4.3}, {"branch": 3, "at": "q = (0, 0, 1/5)", "equivalent_wavevectors": 2, "frequency_cm-1": 47, "speed_km_per_s": 5.4, "lifetime_ps": 6.6, "percent_of_heat": 3.5}, {"branch": 1, "at": "q = (1/9, 0, 0)", "equivalent_wavevectors": 2, "frequency_cm-1": 29, "speed_km_per_s": 4.0, "lifetime_ps": 11, "percent_of_heat": 3.0}, {"branch": 2, "at": "q = (0, 1/7, 0)", "equivalent_wavevectors": 2, "frequency_cm-1": 32, "speed_km_per_s": 4.5, "lifetime_ps": 9.8, "percent_of_heat": 2.9}, {"branch": 2, "at": "q = (0, 0, 1/5)", "equivalent_wavevectors": 2, "frequency_cm-1": 36, "speed_km_per_s": 4.4, "lifetime_ps": 7.6, "percent_of_heat": 2.6}, {"branch": 2, "at": "q = (1/9, 0, 0)", "equivalent_wavevectors": 2, "frequency_cm-1": 35, "speed_km_per_s": 3.8, "lifetime_ps": 11, "percent_of_heat": 2.6}, {"branch": 1, "at": "q = (0, 0, 1/5)", "equivalent_wavevectors": 2, "frequency_cm-1": 32, "speed_km_per_s": 3.8, "lifetime_ps": 9.3, "percent_of_heat": 2.4}, {"branch": 2, "at": "q = (1/9, −1/7, 0)", "equivalent_wavevectors": 2, "frequency_cm-1": 41, "speed_km_per_s": 4.3, "lifetime_ps": 7.2, "percent_of_heat": 2.1}], "heat_capacity_weighted_anharmonic_linewidth_percent_of_frequency": 4.6, "cubic_forces_at_classical_thermal_displacements_percent_of_harmonic": 19, "four_phonon_percent_of_heat_carrying_phonons_scattering": 23, "tunnelling_percent_of_conductivity": 37}, "structure": {"cell": {"a": 4.85, "b": 6.878, "c": 8.245, "alpha": 90.44, "beta": 90.91, "gamma": 109.18}, "sites": [["Mg", "1a", -0.0012, 0.0039, -0.0023], ["Fe", "1a", 0.5796, 0.5604, 0.8564], ["V", "1a", 0.0235, 0.0294, 0.3794], ["P", "1a", 0.0252, 0.3906, 0.0886], ["P", "1a", 0.1947, 0.8153, 0.6845], ["P", "1a", 0.4203, 0.7914, 0.1873], ["P", "1a", 0.6094, 0.2113, 0.5907], ["O", "1a", 0.0719, 0.807, 0.516], ["O", "1a", 0.2034, 0.912, 0.1806], ["O", "1a", 0.202, 0.3418, 0.9485], ["O", "1a", 0.2371, 0.5541, 0.2097], ["O", "1a", 0.346, 0.6591, 0.7116], ["O", "1a", 0.4209, 0.2051, 0.4414], ["O", "1a", 0.4269, 0.0407, 0.7188], ["O", "1a", 0.5723, 0.8065, 0.0234], ["O", "1a", 0.6257, 0.8425, 0.3301], ["O", "1a", 0.6845, 0.4074, 0.6909], ["O", "1a", 0.7864, 0.4704, 0.0348], ["O", "1a", 0.8826, 0.1596, 0.5549], ["O", "1a", 0.9205, 0.1899, 0.1817], ["O", "1a", 0.9702, 0.8071, 0.8181]], "relaxed_in": "r²SCAN+U (U = 2.5 eV on Fe and 1 eV on V)", "starting_structure": "a calculated one from the Alexandria database"}, "ground_state": {"method": "r²SCAN+U", "program": "dft", "energy_above_hull_meV_per_atom": 27, "magnetic_order": "ferrimagnetic"}, "notes_on_the_results": {"notes": ["Those differ slightly, which adds to the error of any difference between the runs, and can by itself fail a check.", "The direction of the lowest principal value lies 45° from c.", "The conductivity would be 25% higher without four-phonon scattering, and unchanged in the relaxation-time approximation.", "Our own correction for the longest sound waves, which phono3py's mesh samples poorly, gives 12% of the conductivity.", "The grains' walls are taken to scatter every phonon. The conductivity in grains includes 0.66 W/(m K) of tunnelling, which was calculated again with the walls' scattering added to the modes' widths. The values by axis within one grain include tunnelling.", "Tunnelling isn't calculated again for the mean values without four-phonon scattering and with one isotope of each element, but is held at 0.66 W/(m K).", "By the fitted force constants, the lowest optical mode at Γ is 89 cm⁻¹, with 79% of its kinetic energy on O (19% on O11 and 14% on O3) and 16% on P; and the lowest mode of the waves that double the cell, at q = (0, 0, 1/2), is 62 cm⁻¹, with 48% of its kinetic energy on O, 25% on P and 15% on Fe. A mode can be low because its atoms are heavy, so these shares needn't show which atom is held most loosely.", "At 600 K its phonons are strongly damped. Heat then also shifts their frequencies, which is left out, and can change the value by a third or more.", "A separate calculation of its harmonic spectrum, by frozen waves, found no imaginary mode at its own wavevectors."]}, "run_times": {"this_property": ["Drawing of randomly displaced supercells: 6 s on 4 vCPUs (AMD EPYC).", "r²SCAN+U single point, 282 runs (spin-polarised): from 17 s (63 atoms, 2×2×2 k-mesh) to 6.5 min (105 atoms, 2×2×2 k-mesh) on 16 vCPUs, summing to 7.0 h.", "r²SCAN+U single point, 17 runs (spin-polarised): from 2.4 min (63 atoms, 8 k-points) to 19 min (105 atoms, 8 k-points) on 16 vCPUs, summing to 2.2 h.", "r²SCAN+U single point (105 atoms, 8 k-points, spin-polarised): 26 min on 32 vCPUs (Intel Xeon).", "r²SCAN+U single point, with its SCF unconverged (105 atoms, 8 k-points, spin-polarised): 15 min on 16 vCPUs (Intel Xeon).", "PBEsol+U single point, 4 runs (21 atoms, spin-polarised): from 22 s (48 k-points) to 67 s (192 k-points) on 16 vCPUs (Intel Xeon), summing to 3.0 min.", "PBEsol+U single point, 2 runs (21 atoms, 24 k-points, spin-polarised, light settings): 19 to 22 s each on 4 vCPUs (Intel Xeon).", "PBEsol+U search for the lowest filling of the orbitals, 2 runs (21 atoms, 12 k-points, spin-polarised, light settings): 23 to 71 s each on 4 vCPUs (Intel Xeon).", "PBEsol+U relaxation (21 atoms, 80 k-points, spin-polarised, 7 steps): 67 s on 16 vCPUs (Intel Xeon).", "PBEsol+U single point with band energies, 2 runs (21 atoms, 160 k-points, spin-polarised): 48 s (bands at 69 k-points) and 65 s (bands at 283 k-points) on 16 vCPUs.", "PBEsol+U DFPT permittivity and Born charges with their ground state (21 atoms, 96 k-points, further k-points of its own for the field's response, spin-polarised): 3.8 min on 16 vCPUs (Intel Xeon).", "phono3py and FourPhonon, phonon Boltzmann transport with three-phonon scattering and randomly sampled four-phonon processes, after a fit of force constants to given forces (21 atoms, 315 three-phonon q-points): 58 min on 16 vCPUs (Intel Xeon).", "Together these used 183 vCPU-hours."]}}